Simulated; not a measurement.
{"formula": "CaNi9Si3", "space_group": "C2/m", "property": "plasma frequency and Fermi velocity", "method": {"name": "r²SCAN", "program": "The DFT code and BoltzTraP2 26.3.1", "known_error": "In our tests on 28 metals, its plasma frequencies missed the measured ones by 13% in the median and were mostly too high, most of all in the magnets Fe and FeSn, at 1.7 and 2.6 times the measured."}, "notes": ["BoltzTraP2 interpolated the bands from 8438 irreducible k-points. The sums over the Fermi surface are at 300 K, without spin–orbit coupling. The plasma frequency is Drude's, unscreened. All electrons are taken to have one mean free path λ, which isn't calculated. Correlations that make electrons heavier are left out."], "structure": {"cell": {"a": 4.736, "b": 11.492, "c": 6.037, "beta": 111.32}, "sites": [["Ca", "2a", 0, 0, 0], ["Ni", "2c", 0, 0, 0.5], ["Ni", "8j", 0.104, 0.385, 0.2259], ["Ni", "8j", 0.1588, 0.1779, 0.3438], ["Si", "2d", 0, 0.5, 0.5], ["Si", "4e", 0.25, 0.25, 0]], "relaxed_in": "r²SCAN", "starting_structure": "a calculated one from the Alexandria database"}, "values": {"plasma_frequency_eV": 3.08, "rms_fermi_velocity_1e5_m_per_s": 2.81, "resistivity_times_mean_free_path_1e-16_ohm_m2": 15.8, "lowest_plasma_frequency_eV": 2.69, "highest_plasma_frequency_eV": 3.35, "resistivity_times_mean_free_path_along_best_axis_1e-16_ohm_m2": 14.1, "resistivity_times_mean_free_path_along_worst_axis_1e-16_ohm_m2": 18.0}, "ground_state": {"method": "r²SCAN", "program": "dft", "energy_above_hull_meV_per_atom": 73, "magnetic_order": "none"}, "notes_on_the_results": {"notes": ["The plasma frequency is 3.35 eV at 20° from [101], 3.18 at 5° from [10−1] and 2.69 along b, with a root mean square of 3.08. On their own k-mesh, these sums have 0.54 states per eV and atom at the Fermi level.", "The resistivity times λ is 14.1 × 10⁻¹⁶ Ω m² at 10° from the normal to the bc plane, 15.9 at 10° from c and 18.0 along b, with a harmonic mean of 15.8."]}, "run_times": {"this_property": ["r²SCAN single point with band energies, 22 runs (13 atoms, 375 k-points): from 16 s (bands at 144 k-points) to 36 s (bands at 844 k-points) on 16 vCPUs (AMD EPYC), summing to 10 min.", "BoltzTraP2, band interpolation and Boltzmann transport, 4 runs (13 atoms, 9 bands): from 4 s (144 irreducible k-points) to 77 s (3,064 irreducible k-points) on 4 vCPUs (Intel Xeon), summing to 1.7 min.", "BoltzTraP2, band interpolation and Boltzmann transport (13 atoms, 9 bands, 8,438 irreducible k-points): 2.9 min on 32 vCPUs (AMD EPYC).", "Together these used 4.4 vCPU-hours."]}}